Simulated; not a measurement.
{"formula": "CdIn2S4", "space_group": "Fd-3m", "property": "surface energy and band edges", "of": {"face": "(3 1 0)", "termination": "half a plane of InS2, with S at 0.73 Å beneath it as cut"}, "method": {"name": "r²SCAN on a slab, with HSE06 for the band edges that are marked so", "program": "dft", "known_error": "In our tests on ten faces, ionisation energies were on average 0.4 eV off in HSE06 and 0.8 in r²SCAN, and up to 1.1 and 1.7 too low (MgO), and seven faces' affinities 0.3 and 0.4 eV off on average, and up to 0.9 and 1.2; the surface energy is untested."}, "notes": ["The band edges are the crystal's own, and leave out the face's states in the gap.", "The cut leaves half of one plane on each side, and a face that ends in a whole plane can have very different values.", "The cut breaks 8.5 In–S (2.63 Å) and 3.2 Cd–S (2.54 Å) bonds per nm², for the two new faces together.", "The slab is bare and stoichiometric. A learned potential (PET-OMat) chose its cut and starting positions, from which r²SCAN relaxed it, with its middle held. A reconstruction may have been missed.", "The remaining notes are on the crystal's structure and ground state.", "The gap in r²SCAN is typically 20 to 30% too narrow, by our tests."], "caution": "Some of these results are doubtful; see the notes after them.", "values": {"surface_energy_J_per_m2": 0.55, "ionisation_energy_eV": 6.64, "electron_affinity_eV": 4.88, "ionisation_energy_hse06_eV": 6.99, "electron_affinity_hse06_eV": 4.78, "gap_at_face_eV": 1.14, "filled_surface_states_above_valence_top_eV": 0.62, "tensile_surface_stress_averaged_over_directions_N_per_m": 0.6, "outer_atoms_move_out_from_slab_middle_A": {"S": 0.07, "In": -0.5}}, "structure": {"origin_choice": 2, "cell": {"a": 10.919}, "sites": [["Cd", "8a", 0.125, 0.125, 0.125], ["In", "16d", 0.5, 0.5, 0.5], ["S", "32e", 0.2595, 0.2595, 0.2595]], "relaxed_in": "r²SCAN", "starting_structure": "a measured one from the Crystallography Open Database", "slab": {"atoms": 126, "thickness_A": 15.5, "surface_cell": {"a": 10.92, "b": 17.26, "gamma": 90.0}}}, "ground_state": {"method": "r²SCAN", "program": "dft", "energy_above_hull_meV_per_atom": 0, "magnetic_order": "none"}, "notes_on_the_results": {"notes": ["Relaxing forms new Cd–S bonds of 2.61 Å in place of severed ones.", "It moves Cd atoms by up to 1.8 Å, so the values are of a face that has rearranged, and may no longer end as it was cut.", "The surface stress isn't converged with thickness: a thinner slab gives 0.8 N/m.", "Another cut of this face, which the learned potential puts about as low or lower, wasn't calculated to the end or failed a check.", "The remaining notes are on the crystal's structure and ground state.", "Learned potentials relaxed some other structures of this formula and put them higher, and DFT didn't calculate them, so one may still be lower."]}, "run_times": {"this_property": ["The learned potential PET-OMat, first guess at the structure, which DFT may not use (14 atoms): 9 s on 4 vCPUs (AMD EPYC).", "The learned potential PET-OMat, screening and relaxations of candidate slabs, 4 runs (at most 128 atoms): from 1.9 min (1 face) to 6.2 min (8 faces) on 16 vCPUs (AMD EPYC), summing to 13 min.", "r²SCAN single point, 14 runs: from 22 s (84 atoms, 2 k-points, cell with vacuum) to 6.1 min (126 atoms, 20 k-points, cell with vacuum) on 16 vCPUs (AMD EPYC), summing to 20 min.", "r²SCAN single point, 7 runs: from 13 s (14 atoms, 42 k-points) to 97 s (14 atoms, 595 k-points) on 4 vCPUs (AMD EPYC), summing to 4.8 min.", "r²SCAN relaxation in a fixed cell, 6 runs (cell with vacuum): from 29 s (42 atoms, 6 k-points, 5 steps) to 1.9 min (84 atoms, 6 k-points, 7 steps) on 16 vCPUs (AMD EPYC), summing to 6.8 min.", "r²SCAN single point with band energies, 3 runs (cell with vacuum): from 95 s (70 atoms, 6 k-points, bands at 14 k-points) to 4.9 min (126 atoms, 4 k-points, bands at 12 k-points) on 16 vCPUs (AMD EPYC), summing to 9.2 min.", "r²SCAN single point with band energies (14 atoms, 3×3×3 k-mesh, bands at 1 k-point): 7 s on 4 vCPUs (AMD EPYC).", "HSE06 single point with band energies (14 atoms, 3×3×3 k-mesh, bands at 1 k-point): 12 s on 16 vCPUs (AMD EPYC).", "HSE06 single point, 3 runs (cell with vacuum): from 85 s (56 atoms, 2 k-points) to 3.1 min (84 atoms, 2 k-points) on 16 vCPUs (AMD EPYC), summing to 6.0 min.", "Together these used 15 vCPU-hours.", "These runs were for 5 cuts of its faces together."]}}